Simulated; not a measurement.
{"formula": "MnPd9Cu2", "space_group": "P4/mmm", "property": "magnetic moments under pressure", "method": {"name": "r²SCAN, from cells of slightly less and more volume with the shape and atoms relaxed, at 0 K", "program": "dft", "known_error": "In our tests of r²SCAN on three strongly magnetic metals, the net moment's fall with pressure was within 12% of the measured one in two of them, but three times too small in YFe₂, and in 29 crystals whose d ln m/d ln V was 1 or more, another meta-GGA found no magnetic order in half, and typically differed by a factor of two in the rest."}, "notes": ["The remaining notes are on the crystal's structure and ground state.", "r²SCAN can give a metal moments that are too large, or that the real one lacks, and can choose the wrong order."], "values": {"log_moment_slope_with_log_volume": 1.43, "hydrostatic_bulk_modulus_GPa": 172}, "structure": {"cell": {"a": 3.867, "c": 11.538}, "sites": [["Mn", "1a", 0, 0, 0], ["Pd", "1c", 0.5, 0.5, 0], ["Pd", "2e", 0, 0.5, 0.5], ["Pd", "2h", 0.5, 0.5, 0.3348], ["Pd", "4i", 0, 0.5, 0.17], ["Cu", "2g", 0, 0, 0.3361]], "relaxed_in": "r²SCAN", "starting_structure": "a calculated one from the Alexandria database"}, "ground_state": {"method": "r²SCAN", "program": "dft", "energy_above_hull_meV_per_atom": 11, "magnetic_order": "ferromagnetic"}, "notes_on_the_results": {"notes": ["With 2% less and more volume (steps of 0.02 in ln V), and the shape and atoms relaxed, in the same magnetic order, the pressure changes by +3.63 and −3.25 GPa, which is a bulk modulus of 172 GPa. Each 1% of volume changes a by 0.33% and c by 0.33%.", "The integral of the spin density's size, which is 0.55 μB per atom, changes by −2.82% when squeezed and by +2.88% when stretched, so d ln m/d ln V is 1.43. The net moment changes by −0.179 and +0.182 μB per formula unit."]}, "run_times": {"this_property": ["r²SCAN relaxation in a fixed cell, 7 runs (12 atoms, 486 k-points, spin-polarised): from 21 s (3 steps) to 67 s (2 steps) on 16 vCPUs, summing to 4.0 min."]}}